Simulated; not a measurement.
{"material": "amorphous Si₅₄B₃₅Zr₁₁ oxynitride with 11% N", "family": "silicate glasses and oxynitrides", "design": {"base": "Si", "second": "B", "second_percent": 35, "third": "Zr", "third_percent": 11, "fourth": null, "fourth_percent": 0, "nitrogen": 11}, "nominal_atomic_percent": {"B": 12.82, "N": 6.97, "O": 56.4, "Si": 19.78, "Zr": 4.03}, "method": "One cell of this glass, which learned potentials quenched from the melt and DFT then relaxed. One cell's values scatter about the glass's. Springs kept the hot anions from pairing. So fast a quench leaves more disorder than a real glass has, and the composition may really crystallise or unmix. VASP then calculated the cells in r²SCAN+rVV10 at one k-point, without spin. A cell counts as relaxed if no force is over 0.15 eV/Å. A learned potential proposes how the ions follow a strain or a field, and directions in which it slides are pinned. That can leave one cell's modulus a fifth too high. The moduli are Voigt's averages, an upper bound. Neighbours are counted within 1.32 times the cation's usual distance to its three nearest anions, and their means are over the cations. The mean bond length averages each kind of bond's median. The formation energy is from the elements' crystals and molecules, whose runs had their own cutoff and k-meshes, with no correction. The electrons' responses are plain r²SCAN's. The spectrum is of independent electrons on a finer mesh, with the empty bands raised by HSE06's shift. Tauc's line is fitted where α is 30,000 to 200,000 per cm, and no gap is given where it ends well below the cells' lowest transitions. The index is at 633 nm, from ε∞ in a finite field, with that spectrum's dispersion.", "check_against_measurements": {"summary": "Against measurements on dense films and bulk glasses of oxides and oxynitrides, this method's mean error, and its root-mean-square error in a change, were: density 1% low and 5% (45 cases); Young's modulus 18% low and 21% (29 cases); index 1% high and 3% (34 cases); dielectric constant κ 3% low and 37% (76 cases); Tauc gap 13% low and 23% (31 cases, and 1 with no value). Over amorphous materials of all sorts, they were 1% high and 2% for 50 bond lengths, and 1% high and 13% for 53 coordination numbers. No formation energy or thermal conductivity was compared.", "properties": {"density": {"bar": "met", "least_change_taken_as_resolved": "12%"}, "Young's modulus": {"bar": "missed, with an error in a change of 21% (23% among films), against a bar of 11% and 64% for predicting no change", "least_change_taken_as_resolved": "26%"}, "refractive index": {"bar": "missed, with an error in a change of 4.1% among films, against a bar of 3.5% and 19% for predicting no change", "least_change_taken_as_resolved": "7%"}, "dielectric constant κ": {"bar": "missed, with an error in a change of 37% (45% among films), against a bar of 15% and 90% for predicting no change", "least_change_taken_as_resolved": "57%"}, "Tauc gap": {"bar": "missed, with an error in a change of 23%, against a bar of 9% and 39% for predicting no change", "least_change_taken_as_resolved": "26%"}, "mean bond length": {"bar": "missed, with an error in a change of 2.7% among films, against a bar of 2% and 22% for predicting no change", "least_change_taken_as_resolved": "4%"}, "mean coordination number": {"bar": "missed, with an error in a change of 13% (15% among films), against a bar of 10% and 69% for predicting no change", "least_change_taken_as_resolved": "17%"}}}, "caution": "Some of these results are doubtful; see the notes after them.", "atoms_in_the_cell": {"B": 13, "N": 7, "O": 57, "Si": 20, "Zr": 4}, "density_g_per_cm3": 2.494, "youngs_modulus_gpa": 52.284, "mean_coordination": 3.73, "mean_bond_length_angstrom": 1.624, "formation_energy_ev_per_atom": -2.627, "static_dielectric_constant": 5.316, "refractive_index": 1.6, "tauc_gap_ev": 5.737, "bulk_modulus_gpa": 35.669, "shear_modulus_gpa": 20.818, "electronic_dielectric_constant": 2.515, "hse06_gap_between_levels_at_gamma_ev": 2.952, "failures": [], "structure_from_the_learned_potential": {"cubic_cell_side_angstrom": 11.134, "positions_angstrom": {"B": [[5.785, 4.414, 6.11], [9.792, 1.744, 4.537], [6.267, 4.906, 8.512], [11.058, 6.369, 9.444], [3.393, 9.438, 2.964], [4.833, 5.559, 2.818], [5.744, 9.402, 10.259], [3.849, 7.296, 4.215], [1.135, 4.833, 6.342], [2.498, 1.429, 8.171], [3.493, 5.263, 5.604], [8.507, 6.63, 1.854], [10.309, 2.49, 1.157]], "N": [[10.913, 10.076, 6.722], [8.607, 10.34, 5.166], [3.471, 6.709, 8.789], [8.265, 9.356, 7.679], [11.079, 9.22, 1.006], [8.599, 9.833, 2.299], [4.7, 4.399, 2.246]], "O": [[1.948, 0.057, 5.16], [8.869, 9.714, 10.723], [1.3, 0.807, 7.811], [5.284, 8.172, 10.232], [4.015, 2.077, 4.159], [4.694, 4.619, 5.323], [10.139, 5.706, 8.655], [3.436, 8.548, 4.013], [0.514, 5.828, 5.754], [2.045, 7.961, 10.841], [10.971, 10.197, 3.81], [3.258, 1.967, 7.223], [10.856, 4.926, 3.197], [6.625, 0.934, 4.473], [3.767, 0.349, 0.422], [7.801, 5.574, 1.329], [8.803, 6.74, 3.161], [2.176, 9.807, 2.466], [5.41, 1.725, 10.019], [3.29, 6.544, 5.19], [8.875, 3.831, 7.296], [5.801, 1.093, 1.827], [2.013, 4.341, 2.016], [8.882, 7.533, 0.898], [3.268, 5.66, 0.197], [10.048, 0.523, 8.86], [5.999, 10.166, 0.209], [3.541, 3.018, 0.269], [10.348, 3.173, 9.291], [8.085, 1.669, 9.843], [10.787, 1.225, 5.324], [5.725, 7.883, 7.634], [7.786, 1.329, 6.78], [6.696, 3.48, 5.695], [2.51, 4.514, 6.17], [7.381, 3.474, 2.895], [9.367, 1.095, 3.417], [5.945, 5.17, 7.208], [0.606, 7.783, 3.291], [6.144, 10.306, 6.396], [4.832, 6.74, 3.345], [6.081, 5.894, 9.394], [0.716, 9.9, 9.48], [1.104, 5.762, 9.761], [6.692, 3.642, 8.818], [9.651, 7.846, 5.697], [9.324, 3.419, 1.049], [4.545, 9.93, 2.451], [10.346, 1.486, 0.183], [1.307, 3.121, 4.266], [2.779, 1.437, 9.493], [6.176, 10.021, 9.025], [0.485, 3.947, 7.194], [9.115, 2.829, 4.98], [10.759, 7.635, 9.861], [0.182, 2.541, 2.026], [6.856, 3.412, 0.33]], "Si": [[2.542, 6.523, 10.129], [0.264, 10.787, 8.22], [7.866, 3.995, 1.48], [0.682, 9.194, 2.561], [0.395, 10.903, 5.303], [5.031, 10.939, 1.286], [10.267, 4.221, 8.044], [8.122, 2.868, 6.245], [0.627, 8.698, 10.616], [9.316, 9.082, 1.057], [3.359, 4.363, 1.146], [6.547, 9.233, 7.535], [9.185, 10.602, 3.556], [3.878, 1.667, 10.626], [7.264, 0.144, 5.678], [9.779, 1.833, 9.87], [6.712, 2.666, 10.088], [0.785, 3.789, 2.906], [9.366, 9.269, 6.327], [5.029, 7.109, 8.959]], "Zr": [[5.812, 2.337, 3.339], [10.477, 6.602, 4.259], [8.179, 10.646, 9.293], [2.538, 2.008, 5.318]]}}, "structure_relaxed_by_dft": {"cubic_cell_side_angstrom": 11.142, "positions_angstrom": {"B": [[5.793, 4.409, 6.111], [9.804, 1.751, 4.537], [6.277, 4.904, 8.52], [11.067, 6.372, 9.462], [3.384, 9.457, 2.979], [4.854, 5.592, 2.8], [5.742, 9.395, 10.281], [3.85, 7.311, 4.215], [1.127, 4.817, 6.322], [2.495, 1.436, 8.18], [3.497, 5.259, 5.599], [8.51, 6.64, 1.829], [10.333, 2.472, 1.156]], "N": [[10.912, 10.081, 6.73], [8.609, 10.35, 5.166], [3.479, 6.676, 8.804], [8.267, 9.365, 7.684], [11.082, 9.218, 1.006], [8.603, 9.86, 2.289], [4.732, 4.424, 2.241]], "O": [[1.943, 0.068, 5.154], [8.887, 9.744, 10.716], [1.294, 0.805, 7.827], [5.282, 8.164, 10.258], [4.006, 2.105, 4.138], [4.698, 4.61, 5.324], [10.15, 5.701, 8.671], [3.432, 8.564, 4.026], [0.502, 5.809, 5.728], [2.05, 7.969, 10.839], [10.967, 10.2, 3.814], [3.249, 1.975, 7.22], [10.868, 4.945, 3.154], [6.623, 0.943, 4.489], [3.766, 0.362, 0.438], [7.833, 5.563, 1.306], [8.801, 6.76, 3.141], [2.164, 9.817, 2.477], [5.423, 1.702, 10.034], [3.304, 6.542, 5.188], [8.878, 3.842, 7.304], [5.808, 1.101, 1.841], [2.059, 4.319, 2.061], [8.863, 7.557, 0.878], [3.259, 5.677, 0.228], [10.045, 0.514, 8.859], [5.99, 10.174, 0.218], [3.567, 3.038, 0.258], [10.361, 3.163, 9.293], [8.101, 1.68, 9.853], [10.786, 1.217, 5.33], [5.723, 7.884, 7.652], [7.802, 1.335, 6.783], [6.71, 3.483, 5.69], [2.507, 4.505, 6.152], [7.399, 3.484, 2.906], [9.372, 1.106, 3.415], [5.943, 5.159, 7.215], [0.594, 7.793, 3.299], [6.147, 10.316, 6.414], [4.828, 6.772, 3.332], [6.107, 5.902, 9.4], [0.713, 9.909, 9.491], [1.103, 5.762, 9.788], [6.693, 3.637, 8.833], [9.653, 7.857, 5.689], [9.332, 3.386, 1.046], [4.537, 9.953, 2.465], [10.372, 1.468, 0.177], [1.258, 3.127, 4.295], [2.784, 1.445, 9.502], [6.184, 10.007, 9.041], [0.48, 3.943, 7.191], [9.138, 2.845, 4.987], [10.766, 7.643, 9.871], [0.203, 2.54, 2.022], [6.863, 3.397, 0.339]], "Si": [[2.547, 6.519, 10.143], [0.261, 10.788, 8.226], [7.885, 3.984, 1.478], [0.667, 9.204, 2.563], [0.392, 10.904, 5.314], [5.032, 10.956, 1.299], [10.276, 4.219, 8.052], [8.137, 2.874, 6.245], [0.629, 8.705, 10.626], [9.316, 9.101, 1.05], [3.386, 4.369, 1.158], [6.553, 9.228, 7.542], [9.188, 10.617, 3.557], [3.881, 1.674, 10.635], [7.269, 0.144, 5.689], [9.795, 1.823, 9.875], [6.716, 2.658, 10.1], [0.793, 3.792, 2.908], [9.364, 9.278, 6.332], [5.029, 7.104, 8.98]], "Zr": [[5.825, 2.352, 3.353], [10.467, 6.603, 4.252], [8.161, 10.669, 9.299], [2.535, 2.02, 5.316]]}}, "notes_on_the_results": {"known_limit": "Over the 6 cells of amorphous Si₅₄B₃₅Zr₁₁ oxynitride with 11% N, 8 of the 78 B atoms have only two neighbours. The learned potential's fast quench often leaves such atoms, so boron's coordination here, and the properties that depend on it, needn't be a real glass's."}, "run_times": ["melt and quench on the learned potential PET-MAD-S 1.6 (with VASP's single points, to correct its pressure), 6 runs (101 atoms): 6,132 to 7,304 s each on 4 vCPUs (AMD EPYC).", "r²SCAN+rVV10 relaxation in VASP, 6 runs (101 atoms): 350 to 1,291 s each on 16 vCPUs (AMD EPYC, Intel Xeon).", "r²SCAN response to a field in VASP, 4 runs (101 atoms): 1,532 to 2,177 s each on 16 vCPUs (AMD EPYC).", "r²SCAN+rVV10 force constants in VASP, 4 runs (101 atoms): 395 to 684 s each on 16 vCPUs (AMD EPYC).", "r²SCAN+rVV10 elastic constants in VASP, 6 runs (101 atoms): 622 to 2,569 s each on 16 vCPUs (AMD EPYC, Intel Xeon).", "HSE06 levels in VASP, 4 runs (101 atoms): 143 to 188 s each on 16 vCPUs (AMD EPYC).", "r²SCAN optical spectrum in VASP, 4 runs (101 atoms): 435 to 969 s each on 16 vCPUs (AMD EPYC).", "r²SCAN response to a field in VASP (again, by damped steps, as the Born charges had missed their sum rule), 2 runs (101 atoms): 1,856 to 1,868 s each on 16 vCPUs (Intel Xeon)."]}